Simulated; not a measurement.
{"formula": "HfZr3O8", "space_group": "P1", "property": "point defect", "of": {"defect": "O vacancy", "site": ["O", "1a", 0.3392, 0.361, 0.4006]}, "method": {"name": "r²SCAN supercell at one k-point, searched from several starting structures in PBEsol, corrected for its size, and set against HSE06's band edges, with the energies of the states that are stable or nearly so from a larger supercell of 192 atoms", "program": "VASP 6.6.1, with our DFT code for the band edges and the permittivity, and pydefect 0.10.1 for the correction", "known_error": "Seven anion vacancies' levels were 0.6 eV from measured ones on average; formation energies were 0.5 eV off for Schottky and Frenkel pairs, nearly all in halides, and a like calculation of neutral oxygen vacancies was 0.8 eV off; those tests had no larger supercell."}, "notes": ["The remaining notes are on the crystal's structure and ground state.", "The gap in r²SCAN is typically 20 to 30% too narrow, by our tests."], "values": {"host_band_gap_eV": 5.54, "stable_charges": [2, 1, 0, -1, -2], "further_charges_may_be_stable": true, "transition_levels": [{"charges": "+2/+1", "above_valence_band_eV": 3.49, "below_conduction_band_eV": 2.05}, {"charges": "+1/0", "above_valence_band_eV": 4.01, "below_conduction_band_eV": 1.52}, {"charges": "0/-1", "above_valence_band_eV": 4.88, "below_conduction_band_eV": 0.66}, {"charges": "-1/-2", "above_valence_band_eV": 4.95, "below_conduction_band_eV": 0.59}], "formation_energy_with_fermi_level_at_valence_band_top_eV": {"+2": -6.38, "+1": -2.89, "0": 1.13, "-1": 6.01, "-2": 10.96}, "formation_energy_with_fermi_level_in_mid_gap_eV": -0.84, "growth_for_these_energies": {"favours_the_defect": "most", "chemical_potentials_from_elements_at_0_K_eV": {"O": -5.42}, "in_equilibrium_with": ["the phases into which the crystal would decompose, in its place", "solid HfO₂ from the Materials Project", "solid ZrO (structure by analogy)"]}, "opposite_growth": {"chemical_potentials_from_elements_at_0_K_eV": {"O": -1.1}, "in_equilibrium_with": ["the phases into which the crystal would decompose, in its place", "O₂ gas at 1000 K and 1 bar"], "adds_to_formation_energy_eV": 4.32}, "unpaired_electrons": {"+2": 0, "+1": 1, "0": 0, "-1": 1, "-2": 0}, "capture_of_a_carrier": {"charge_before": 1, "captures": "hole", "zero_phonon_line_eV": 3.49, "relaxation_energy_eV": 0.96, "mean_phonon_energy_meV": 53, "huang_rhys_factor": 18.0, "classical_barrier_to_nonradiative_capture_eV": 1.68, "emission_peak_if_radiative_eV": 2.54, "emission_width_at_300_K_eV": 0.6}}, "structure": {"cell": {"a": 5.062, "b": 5.088, "c": 5.276, "alpha": 89.92, "beta": 89.98, "gamma": 89.85}, "sites": [["Hf", "1a", 0, 0, 0], ["Zr", "1a", 0.0015, 0.4996, 0.5627], ["Zr", "1a", 0.534, 0.9992, 0.501], ["Zr", "1a", 0.5339, 0.4999, 0.0624], ["O", "1a", 0.1996, 0.8585, 0.6688], ["O", "1a", 0.2, 0.3551, 0.8999], ["O", "1a", 0.3337, 0.8597, 0.1672], ["O", "1a", 0.3392, 0.361, 0.4006], ["O", "1a", 0.732, 0.7508, 0.8025], ["O", "1a", 0.7329, 0.2495, 0.7626], ["O", "1a", 0.8059, 0.7519, 0.3005], ["O", "1a", 0.807, 0.2502, 0.261]], "relaxed_in": "r²SCAN", "starting_structure": "an ordered model of a disordered alloy, made by putting other elements into a structure from the Materials Project or the Crystallography Open Database and relaxing it with the learned potential PET-OMat"}, "ground_state": {"method": "r²SCAN", "program": "our DFT code", "energy_above_hull_meV_per_atom": 18, "magnetic_order": "none"}, "notes_on_the_results": {"notes": ["Charges from +2 to −2 were calculated, in a supercell of 96 atoms whose images lie 10.6 Å apart. There, at one mean-value k-point, away from Γ, VASP relaxed 32 defect structures with PBEsol, and then, with r²SCAN, the best at each charge that the defect held. A relaxation stops, often at its first step in the second functional, once it is predicted to gain under 4 meV more in the first or 8 meV in the second, and that gain is counted. One that runs out of steps may have up to 50 meV left. The size correction (after Kumagai and Oba) uses a static permittivity of 21 to 27 by axis. Each of three sites of O had its own search through the charges. The numbers here are for the site O4, on which the defect costs least in r²SCAN, to within 0.1 eV, in mid-gap. Of the eight sites that O has, only three were calculated.", "Aligned by the mean electrostatic potential, HSE06's valence-band top lies 0.73 eV below r²SCAN's, and its conduction-band bottom 0.39 eV above r²SCAN's, whose gap is 4.42 eV with the supercell's settings. These values leave out spin–orbit coupling, which hardly changes the ground state's gap. Unless it is said below, a deep level stays put while those edges move, so its depth changes by that edge's shift.", "With r²SCAN, VASP also relaxed the states that are stable or nearly so in a larger supercell, of 192 atoms whose images lie 14.3 Å apart, and corrected them likewise. That changed their energies by −0.02 eV at +2, 0.00 eV at +1, 0.00 eV at 0, +0.01 eV at −1 and +0.05 eV at −2. The results include those changes, while the structures, the relaxation that follows a capture and any other state's energy are the first cell's. Counting from the valence-band top, the first cell alone gave (+2/+1) at 3.47 eV; (+1/0) at 4.01 eV; (0/−1) at 4.87 eV; (−1/−2) at 4.91 eV.", "At a charge of +2, its 3 nearest Zr (at first 2.04 to 2.16 Å away) move about 0.2 Å outwards. At a charge of +1, with one unpaired electron and 65% of the atoms' spin on three Zr, its 3 nearest Zr (at first 2.04 to 2.16 Å away) move about 0.1 Å outwards. At a charge of 0, its 3 nearest Zr (at first 2.04 to 2.16 Å away) move by under 0.05 Å on average. At a charge of −1, with one unpaired electron and 61% of the atoms' spin on three Zr, its 3 nearest Zr (at first 2.04 to 2.16 Å away) move about 0.05 Å inwards. At a charge of −2, its 3 nearest Zr (at first 2.04 to 2.16 Å away) move about 0.15 Å inwards.", "These energies put the crystal 18 meV per atom above its competing phases of other formulas, which is within the functional's error, so it is taken as level with them, which narrows the chemical potentials' range or fixes them.", "At a charge of +1 the defect can capture a hole from the valence-band top, which frees 3.49 eV. The atoms then move, by 2.5 amu^½ Å in mass-weighted distance, and give 0.96 eV to phonons, so the emission peaks at 2.54 eV. Of that relaxation, 0.29 eV is the correction for the cell's size, mostly for the ions' polarisation beyond it. The motion and its forces are only those within the cell. By the forces that set off that motion, the phonons' mean energy is 53 meV, and so the Huang–Rhys factor is 18. That makes the band 0.53 eV wide at half its height in the cold, and 0.60 eV at 300 K. The two states' parabolas cross 1.7 eV up, which is the classical barrier to capture without light. Any error in HSE06's gap passes into these energies. Stiff modes rule the phonons' mean energy, so the Huang–Rhys factor is a lower bound. The hole is taken from its band's edge, though by this method it first traps itself in this crystal, by 0.47 eV, which would lower the zero-phonon line by as much. In our tests in GaN, this method's emission peaks were 0.15 to 0.9 eV too low.", "The levels on the other sites are only for information, and are from r²SCAN's energies in the first supercell, counted from HSE06's valence-band top. On O7 it costs 0.03 eV less in mid-gap, and has (+2/+1) at 3.49 eV; (+1/0) at 3.78 eV; (0/−1) at 4.90 eV; (−1/−2) at 5.13 eV. On O6 it costs 0.01 eV less in mid-gap, and has (+2/+1) at 3.52 eV; (+1/0) at 3.76 eV; (0/−1) at 4.93 eV; (−1/−2) at 5.19 eV. Another site is within 0.1 eV of the cheapest somewhere in the gap, and its donor level may differ from the reported site's by over 0.25 eV, so the real crystal may have both sites' levels.", "O₂ is taken as no richer than at 1000 K and 1 bar, and all else is at 0 K. With the Fermi level less than 3.19 eV above the valence-band top, or less than 0.06 eV below the conduction-band bottom, its energy is below zero, so it would form until it had pushed the Fermi level back.", "The charge −1 is stable by only 0.03 eV, which is within this method's error, so it may not be stable at all. An element's sites are numbered in the order in which the structure lists them. HSE06 often makes so wide a gap too narrow, by a few tenths of an eV or, in the widest, by over 2 eV, so levels may lie further from one edge or both than is given, and one just inside the true gap may be missed. The edges' error also passes into the formation energies of charged states, and of those with a shallow or localised carrier."]}, "run_times": {"this_property": ["Our DFT code, r²SCAN single point (12 atoms, 72 k-points): 7 s on 4 vCPUs (AMD EPYC 9R45).", "Our DFT code, HSE06 single point with band energies (12 atoms, 36 k-points, bands at 8 k-points): 76 s on 16 vCPUs (AMD EPYC).", "Our DFT code, r²SCAN single point with band energies (12 atoms, 128 k-points, bands at 4 k-points): 14 s on 4 vCPUs (Intel Xeon 6975P-C).", "Our DFT code, r²SCAN DFPT Γ-point phonons, permittivity and Born charges with their ground state (12 atoms, 72 k-points, further k-points of its own for the field's response): 3.4 min on 4 vCPUs (Intel Xeon Platinum 8259CL).", "pydefect, finite-size charge corrections, 44 runs: 2 to 3 s each on 4 vCPUs (AMD EPYC), summing to 1.9 min.", "Its runs, timed or not, include those on the perfect crystal, and any on an element, but not those behind its hull of competing phases."]}}